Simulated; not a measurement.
{"formula": "Rb2Ac2ZrS6", "space_group": "C2/m", "property": "Bader charges", "method": {"name": "r²SCAN+rVV10, with Bader's analysis of the density", "program": "our DFT code", "known_error": "In our tests on over 100 crystals, our DFT code's and VASP's mean charges of an element differed by 0.01 e in the median, and by about 0.3 e at most, in perchlorates, where our DFT code's match a calculation with all the electrons."}, "notes": ["A Bader charge is not an oxidation state: in a salt it's usually smaller, and in an alloy it also counts how the atoms share the space.", "Our own script averages the atoms' charges, and gives any maximum of the density on a bond between two like atoms of a non-metal or metalloid to those atoms.", "The values leave out spin–orbit coupling.", "The remaining notes are on the crystal's structure and ground state.", "The gap in r²SCAN+rVV10 is typically 20 to 30% too narrow, by our tests."], "structure": {"cell": {"a": 7.363, "b": 12.475, "c": 8.076, "beta": 107.66}, "sites": [["Rb", "4g", 0, 0.1709, 0], ["Ac", "4h", 0, 0.3348, 0.5], ["Zr", "2c", 0, 0, 0.5], ["S", "4i", 0.225, 0, 0.3071], ["S", "8j", 0.2132, 0.1497, 0.6927]], "relaxed_in": "r²SCAN+rVV10", "starting_structure": "a calculated one from the Alexandria database"}, "values": {"mean_charges_e": {"Rb": 0.82, "Ac": 2.06, "Zr": 2.24, "S": -1.33}, "mean_basin_volumes_Å3": {"Rb": 29.4, "Ac": 25.1, "Zr": 12.9, "S": 35.5}}, "ground_state": {"method": "r²SCAN+rVV10", "program": "our DFT code", "energy_above_hull_meV_per_atom": 75, "magnetic_order": "none"}, "notes_on_the_results": {"notes": ["The basins leave out 5% of the cell, where the density is under 0.001 electrons per bohr³."]}, "run_times": {"this_property": ["Our DFT code, r²SCAN+rVV10 single point with Bader charges (11 atoms, 5×5×5 k-mesh): 14 s on 16 vCPUs (Intel Xeon)."]}}